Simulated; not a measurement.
{"formula": "Ba3TeO6", "space_group": "R-3", "property": "band gap", "method": {"name": "HSE06, without phonons or spin–orbit coupling, but for the values that name the coupling", "program": "dft", "known_error": "In our tests on crystals other than halides to which it gave 4 to 6 eV, HSE06 missed 14 measured band gaps by 0.4 eV on average, nearly always too narrow, and 28 edges of absorption by as much, either way."}, "notes": ["The change that spin–orbit coupling makes to the gap is from HSE06 made self-consistent with it.", "Coordinates of k are in the reciprocal axes of the conventional cell."], "caution": "The crystal's structure or ground state is in some doubt; see the notes after the results.", "values": {"band_gap_eV": 5.2, "gap_type": "indirect", "valence_top_at": "zone-boundary point k = (0.5, 0, 0.5)", "conduction_bottom_at": "Γ", "least_direct_gap_eV": 5.48, "least_direct_gap_at": "zone-boundary point k = (0, 0.5, 1)", "band_gap_with_spin_orbit_eV": 5.2, "least_direct_gap_with_spin_orbit_eV": 5.48}, "structure": {"cell": {"a": 6.321, "c": 14.812}, "sites": [["Ba", "3a", 0, 0, 0], ["Ba", "6c", 0, 0, 0.2564], ["Te", "3b", 0, 0, 0.5], ["O", "18f", 0.0573, 0.454, 0.2425]], "relaxed_in": "r²SCAN", "starting_structure": "a calculated one, made by putting other elements into a structure from the Materials Project or the Crystallography Open Database and relaxing it with the learned potential PET-OMat"}, "ground_state": {"method": "r²SCAN", "program": "dft", "energy_above_hull_meV_per_atom": 17, "band_gap_eV": 4.21, "band_gap_with_spin_orbit_eV": 4.21, "magnetic_order": "none"}, "notes_on_the_results": {"notes": ["The remaining notes are on the crystal's structure and ground state.", "The crystal lies 17 meV per atom above another structure of this formula, one built by analogy with a form of Sr₃TeO₆, in space group P-1."]}, "run_times": {"this_property": ["HSE06 single point with band energies, 2 runs (10 atoms, 3×3×3 k-mesh): 12 s (bands at 3 k-points) and 16 s (bands at 2 k-points) on 16 vCPUs.", "HSE06+SOC single point with band energies (10 atoms, 3×3×3 k-mesh, bands at 2 k-points): 44 s on 16 vCPUs (AMD EPYC).", "Together these used 19 vCPU-minutes."]}}